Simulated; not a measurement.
{"material": "KTa₀.₅Nb₀.₅O₃/SrSnO₃ on SrSnO₃(001)", "family": "junctions of perovskite oxides", "design": {"substrate": "SrSnO3", "face": "001", "first": "KTa0.5Nb0.5O3", "second": "SrSnO3"}, "junction": "KTa₀.₅Nb₀.₅O₃/SrSnO₃ on SrSnO₃(001)", "structure": "perovskite", "substrate": "SrSnO₃", "face": "(001)", "method": {"program": "dft", "version": "0.2.0 for most permittivities and relaxations of superlattices", "settings": "PAW at 520 eV. Each layer is relaxed in r²SCAN as a strained bulk crystal. Its band edges are those of a dielectric-dependent hybrid, which is PBE0 with its share of exact exchange set once to the inverse of the layer's electronic permittivity in r²SCAN. r²SCAN adds the shifts from a finer k-mesh and from spin–orbit coupling. The potentials at the atoms of an r²SCAN superlattice line up the two layers, whose middles are held while the interfaces relax, and the barriers are the mean of its two interfaces'."}, "check_against_measurements": {"summary": "The barrier for holes was compared with five measured junctions (Schafranek et al., 2011; Treske et al., 2015; Baniecki et al., 2017; Kim et al., 2019; Hoffmann et al., 2026), which are too few for a verdict. Two of the five are photoemission values that their authors think 0.3 and 0.4 eV too small, and two more junctions were left out since laboratories disagree. Its mean error was 0.58 eV in a value, more than the measured values' mean size of 0.34 eV, and 0.43 eV in a change between two junctions, which beats predicting no change (0.73 eV) only through one of the five. Two barriers calculated as 1.1 eV were measured as 0.16 and 0.30 eV, and one calculated as −0.54 eV as 0.15 eV. HSE06, which hadn't been chosen beforehand, did better on the same five, with 0.37 eV in a value and 0.16 eV in a change. The barrier for electrons did worse than predicting no change, with a mean error of 1.2 eV on six junctions, whose values were derived from valence offsets and gaps, or from tunnelling fits that their authors call underestimates (Kim et al., 2017 and 2019; Cho et al., 2021). Alloys and the gaps are unchecked.", "properties": {"barrier for holes": {"bar": "missed, with too few cases, an error in a change of 0.43 eV, against a bar of 0.35 and 0.73 for predicting no change, and an error in a value of 0.58 eV, against a bar of 0.17", "least_change_taken_as_resolved": "0.75 eV"}}, "failed": {"barrier for electrons": "an error in a change of 0.83 eV, against a bar of 0.13 and 0.27 for predicting no change"}}, "warnings": "An alloy is one small ordered cell, the interfaces are undoped, and the atoms don't vibrate. Whether a layer could be grown, or would relax its strain, separate or take another structure, is untested. Each bulk layer keeps a centre of inversion, so a ferroelectric is calculated unpolarised. The superlattice's free planes can polarise. In five junctions with a titanate, barring their moves in the plane changed the r²SCAN line-up by up to 0.05 eV. Relaxed in the DFT code's r²SCAN, eleven alloys' lattice constants lay from 0.1% below to 0.8% above the interpolated ones, so an alloy's strains can be out by that much. Two B cations in equal amounts are in rock-salt order, whose gap may be far from a random alloy's. The layers share an AO plane at one interface and a BO₂ plane at the other, and the barriers are the mean of the two. Those planes leave no charge even where the cations' valences differ, so any electron gas is left out.", "definitions": "The barrier for electrons is the second layer's conduction edge less the first's, and that for holes is the first's valence edge less the second's. Of the four methods, the last is the result, and the only one that the check against measurements speaks of. The substrate only sets the lattice in the plane. Strain is positive under tension, against a lattice that in an alloy is interpolated linearly between calculated ones.", "barriers_from_the_first_layer_into_the_second_eV": {"r²SCAN": {"electrons": 0.354, "holes": 0.128}, "HSE06": {"electrons": 0.235, "holes": 0.251}, "dielectric-dependent hybrid": {"electrons": 0.379, "holes": 0.642}, "that hybrid with spin–orbit coupling": {"electrons": 0.458, "holes": 0.642}}, "calculated_alignment": "straddling (type I)", "layers": [{"material": "KTa₀.₅Nb₀.₅O₃", "is_an_ordered_model_of_an_alloy": true, "strains_along_the_cell_vectors_in_the_plane_percent": [1.35, 1.35], "principal_strains_in_the_plane_percent": [1.35, 1.35], "strain_along_the_growth_percent": -0.47, "mean_bonds_A": {"Ta–O": 2.009, "Nb–O": 2.014}, "mean_B_O_B_angles_degrees": {"in the plane": 180.0, "across the plane": 180.0}, "electronic_permittivity_r2scan": 5.36, "share_of_exact_exchange": 0.186, "orbitals_of_the_edges_r2scan": {"valence": {"O 2p": 1.0}, "conduction": {"O 2p": 0.005, "Ta 5d": 0.418, "Nb 4d": 0.577}}, "gap_eV": {"r²SCAN": 2.148, "HSE06": 3.056, "dielectric-dependent hybrid": 3.255, "that hybrid with spin–orbit coupling": 3.181}, "structure_before_relaxing_A": {"symbols": ["O", "O", "O", "O", "O", "O", "O", "O", "O", "O", "O", "O", "Ta", "Nb", "Nb", "Ta", "K", "K", "K", "K"], "cell": [[5.723, 0.0, 0.0], [0.0, 5.723, 0.0], [0.0, 0.0, 7.922199]], "positions": [[1.287675, 1.573825, -0.198057], [4.149175, 1.287675, 0.198057], [1.573825, 4.435325, -0.198057], [4.435325, 4.149175, 0.198057], [0.286148, 0.0, 1.98055], [2.575352, 2.8615, 1.98055], [1.287675, 1.573825, 4.159156], [4.149175, 1.287675, 3.763043], [1.573825, 4.435325, 4.159156], [4.435325, 4.149175, 3.763043], [-0.286148, 0.0, 5.941649], [3.147648, 2.8615, 5.941649], [0.0, 0.0, 0.0], [2.8615, 2.8615, 0.0], [0.0, 0.0, 3.961099], [2.8615, 2.8615, 3.961099], [2.8615, 0.0, 1.98055], [0.0, 2.8615, 1.98055], [2.8615, 0.0, 5.941649], [0.0, 2.8615, 5.941649]]}, "structure_after_relaxing_A": {"symbols": ["O", "O", "O", "O", "O", "O", "O", "O", "O", "O", "O", "O", "Ta", "Nb", "Nb", "Ta", "K", "K", "K", "K"], "cell": [[5.723, 0.0, 0.0], [0.0, 5.723, 0.0], [0.000162, 0.0, 7.948472]], "positions": [[1.428166, 1.427824, 7.948138], [4.295034, 1.428014, 0.000343], [1.428128, 4.294986, 7.948129], [4.294996, 4.295176, 0.000335], [0.000664, -8.1e-05, 1.988366], [2.860917, 2.861419, 1.985871], [1.433615, 1.433486, 3.974579], [4.289585, 1.433676, 3.973902], [1.433577, 4.289324, 3.974571], [4.289547, 4.289514, 3.973893], [5.722498, 8.1e-05, 5.960107], [2.862245, 2.861581, 5.962602], [-0.0, 0.0, -0.0], [2.8615, 2.8615, 0.0], [8.1e-05, 0.0, 3.974236], [2.861581, 2.8615, 3.974236], [2.861644, 3e-06, 1.987161], [-6.2e-05, 2.861503, 1.987076], [2.861519, -3e-06, 5.961312], [0.000225, 2.861497, 5.961397]]}}, {"material": "SrSnO₃", "is_an_ordered_model_of_an_alloy": false, "strains_along_the_cell_vectors_in_the_plane_percent": [0.0, 0.0], "principal_strains_in_the_plane_percent": [0.0, 0.0], "strain_along_the_growth_percent": -0.06, "mean_bonds_A": {"Sn–O": 2.06}, "mean_B_O_B_angles_degrees": {"in the plane": 158.3, "across the plane": 158.1}, "electronic_permittivity_r2scan": 3.98, "share_of_exact_exchange": 0.251, "orbitals_of_the_edges_r2scan": {"valence": {"O 2p": 0.992, "Sr 4p": 0.006}, "conduction": {"O 2s": 0.236, "O 2p": 0.208, "Sn 5s": 0.456, "Sr 4s": 0.007, "Sr 5s": 0.092}}, "gap_eV": {"r²SCAN": 2.631, "HSE06": 3.542, "dielectric-dependent hybrid": 4.276, "that hybrid with spin–orbit coupling": 4.281}, "structure_before_relaxing_A": {"symbols": ["O", "O", "O", "O", "O", "O", "O", "O", "O", "O", "O", "O", "Sn", "Sn", "Sn", "Sn", "Sr", "Sr", "Sr", "Sr"], "cell": [[5.723, 0.0, 0.0], [0.0, 5.723, 0.0], [0.0, 0.0, 8.094]], "positions": [[1.287675, 1.573825, -0.202339], [4.149175, 1.287675, 0.202339], [1.573825, 4.435325, -0.202339], [4.435325, 4.149175, 0.202339], [0.286166, 0.0, 2.0235], [2.575334, 2.8615, 2.0235], [1.287675, 1.573825, 4.249339], [4.149175, 1.287675, 3.844661], [1.573825, 4.435325, 4.249339], [4.435325, 4.149175, 3.844661], [-0.286166, 0.0, 6.0705], [3.147666, 2.8615, 6.0705], [0.0, 0.0, 0.0], [2.8615, 2.8615, 0.0], [0.0, 0.0, 4.047], [2.8615, 2.8615, 4.047], [2.8615, 0.0, 2.0235], [0.0, 2.8615, 2.0235], [2.8615, 0.0, 6.0705], [0.0, 2.8615, 6.0705]]}, "structure_after_relaxing_A": {"symbols": ["O", "O", "O", "O", "O", "O", "O", "O", "O", "O", "O", "O", "Sn", "Sn", "Sn", "Sn", "Sr", "Sr", "Sr", "Sr"], "cell": [[5.723, 0.0, 0.0], [0.0, 5.723, 0.0], [0.0, 0.0, 8.089537]], "positions": [[1.243903, 1.615774, 7.803698], [4.105403, 1.245726, 0.285839], [1.617597, 4.477274, 7.803698], [4.479097, 4.107226, 0.285839], [0.38416, 0.076092, 2.022384], [2.47734, 2.937592, 2.022384], [1.243903, 1.615774, 4.330608], [4.105403, 1.245726, 3.758929], [1.617597, 4.477274, 4.330608], [4.479097, 4.107226, 3.758929], [5.33884, -0.076092, 6.067153], [3.24566, 2.785408, 6.067153], [0.0, 0.0, -0.0], [2.8615, 2.8615, -0.0], [-0.0, 0.0, 4.044769], [2.8615, 2.8615, 4.044769], [2.892675, -0.151391, 2.022384], [-0.031175, 2.710109, 2.022384], [2.830325, 0.151391, 6.067153], [0.031175, 3.012891, 6.067153]]}}], "superlattice": {"thicknesses_A": {"KTa₀.₅Nb₀.₅O₃": 21.9, "SrSnO₃": 26.3}, "atoms_held": [1, 3, 6, 8, 11, 14, 17, 20, 23, 26, 29, 31, 34, 36, 39, 42, 45, 48, 51, 53, 56, 59, 63, 66, 70, 73, 76, 79, 82, 85, 89, 92, 95, 98, 102, 105, 108, 111, 115, 118], "structure_before_relaxing_A": {"symbols": ["O", "O", "O", "O", "O", "O", "O", "O", "O", "O", "O", "O", "O", "O", "O", "O", "O", "O", "O", "O", "O", "O", "O", "O", "O", "O", "O", "O", "O", "O", "O", "O", "O", "Ta", "Ta", "Ta", "Nb", "Nb", "Nb", "Nb", "Nb", "Ta", "Ta", "Ta", "K", "K", "K", "K", "K", "K", "K", "K", "K", "K", "K", "O", "O", "O", "O", "O", "O", "O", "O", "O", "O", "O", "O", "O", "O", "O", "O", "O", "O", "O", "O", "O", "O", "O", "O", "O", "O", "O", "O", "O", "O", "O", "O", "O", "O", "O", "O", "O", "O", "O", "Sn", "Sn", "Sn", "Sn", "Sn", "Sn", "Sn", "Sn", "Sn", "Sn", "Sn", "Sn", "Sn", "Sr", "Sr", "Sr", "Sr", "Sr", "Sr", "Sr", "Sr", "Sr", "Sr", "Sr", "Sr", "Sr"], "cell": [[5.723, 0.0, 0.0], [0.0, 5.723, 0.0], [0.000446, 0.0, 48.149293]], "positions": [[1.428449, 1.427824, 48.148959], [1.428166, 1.427824, 7.948138], [1.428328, 1.427824, 15.89661], [4.295196, 1.428014, 7.948815], [4.295358, 1.428014, 15.897287], [1.428411, 4.294986, 48.14895], [1.428128, 4.294986, 7.948129], [1.42829, 4.294986, 15.896601], [4.295158, 4.295176, 7.948807], [4.29532, 4.295176, 15.897279], [0.000664, 5.722919, 1.988366], [0.000826, 5.722919, 9.936838], [0.000988, 5.722919, 17.88531], [2.860917, 2.861419, 1.985871], [2.861079, 2.861419, 9.934343], [2.861241, 2.861419, 17.882815], [1.433615, 1.433486, 3.974579], [1.433777, 1.433486, 11.923051], [1.433939, 1.433486, 19.871523], [4.289585, 1.433676, 3.973902], [4.289747, 1.433676, 11.922374], [4.289909, 1.433676, 19.870846], [1.433577, 4.289324, 3.974571], [1.433739, 4.289324, 11.923043], [1.433901, 4.289324, 19.871515], [4.289547, 4.289514, 3.973893], [4.289709, 4.289514, 11.922365], [4.289871, 4.289514, 19.870837], [5.722498, 8.1e-05, 5.960107], [5.72266, 8.1e-05, 13.908579], [2.862245, 2.861581, 5.962602], [2.862407, 2.861581, 13.911074], [2.862569, 2.861581, 21.859546], [-0.0, 0.0, -0.0], [0.000162, 0.0, 7.948472], [0.000324, 0.0, 15.896944], [2.861662, 2.8615, 7.948472], [2.861824, 2.8615, 15.896944], [8.1e-05, 0.0, 3.974236], [0.000243, 0.0, 11.922708], [0.000405, 0.0, 19.87118], [2.861581, 2.8615, 3.974236], [2.861743, 2.8615, 11.922708], [2.861905, 2.8615, 19.87118], [2.861644, 3e-06, 1.987161], [2.861806, 3e-06, 9.935633], [2.861968, 3e-06, 17.884105], [5.722938, 2.861503, 1.987076], [0.0001, 2.861503, 9.935548], [0.000262, 2.861503, 17.88402], [2.861519, 5.722997, 5.961312], [2.861681, 5.722997, 13.909784], [0.000225, 2.861497, 5.961397], [0.000387, 2.861497, 13.909869], [0.000549, 2.861497, 21.858341], [1.244348, 1.615774, 23.594843], [1.244348, 1.615774, 31.68438], [1.244348, 1.615774, 39.773917], [4.105848, 1.245726, 24.166521], [4.105848, 1.245726, 32.256058], [4.105848, 1.245726, 40.345595], [4.105403, 1.245726, 0.285839], [1.618042, 4.477274, 23.594843], [1.618042, 4.477274, 31.68438], [1.618042, 4.477274, 39.773917], [4.479542, 4.107226, 24.166521], [4.479542, 4.107226, 32.256058], [4.479542, 4.107226, 40.345595], [4.479097, 4.107226, 0.285839], [0.384606, 0.076092, 25.903066], [0.384605, 0.076092, 33.992603], [0.384606, 0.076092, 42.08214], [2.477785, 2.937592, 25.903066], [2.477785, 2.937592, 33.992603], [2.477785, 2.937592, 42.08214], [1.244348, 1.615774, 28.21129], [1.244348, 1.615774, 36.300827], [1.244348, 1.615774, 44.390364], [4.105848, 1.245726, 27.639611], [4.105848, 1.245726, 35.729148], [4.105848, 1.245726, 43.818685], [1.618042, 4.477274, 28.21129], [1.618042, 4.477274, 36.300827], [1.618042, 4.477274, 44.390364], [4.479542, 4.107226, 27.639611], [4.479542, 4.107226, 35.729148], [4.479542, 4.107226, 43.818685], [5.339286, 5.646908, 21.858298], [5.339286, 5.646908, 29.947835], [5.339286, 5.646908, 38.037372], [5.339286, 5.646908, 46.126909], [3.246105, 2.785408, 29.947835], [3.246105, 2.785408, 38.037372], [3.246106, 2.785408, 46.126909], [0.000446, -0.0, 23.880682], [0.000446, -0.0, 31.970219], [0.000446, -0.0, 40.059756], [2.861946, 2.8615, 23.880682], [2.861945, 2.8615, 31.970219], [2.861946, 2.8615, 40.059756], [2.8615, 2.8615, -0.0], [0.000446, -0.0, 27.925451], [0.000446, -0.0, 36.014988], [0.000446, -0.0, 44.104525], [2.861946, 2.8615, 27.925451], [2.861945, 2.8615, 36.014988], [2.861946, 2.8615, 44.104525], [2.89312, 5.571609, 25.903066], [2.89312, 5.571609, 33.992603], [2.89312, 5.571609, 42.08214], [5.69227, 2.710109, 25.903066], [5.692271, 2.710109, 33.992603], [5.69227, 2.710109, 42.08214], [2.830771, 0.151391, 21.858298], [2.83077, 0.151391, 29.947835], [2.830771, 0.151391, 38.037372], [2.830771, 0.151391, 46.126909], [0.031621, 3.012891, 29.947835], [0.031621, 3.012891, 38.037372], [0.031621, 3.012891, 46.126909]]}, "structure_after_relaxing_A": {"symbols": ["O", "O", "O", "O", "O", "O", "O", "O", "O", "O", "O", "O", "O", "O", "O", "O", "O", "O", "O", "O", "O", "O", "O", "O", "O", "O", "O", "O", "O", "O", "O", "O", "O", "Ta", "Ta", "Ta", "Nb", "Nb", "Nb", "Nb", "Nb", "Ta", "Ta", "Ta", "K", "K", "K", "K", "K", "K", "K", "K", "K", "K", "K", "O", "O", "O", "O", "O", "O", "O", "O", "O", "O", "O", "O", "O", "O", "O", "O", "O", "O", "O", "O", "O", "O", "O", "O", "O", "O", "O", "O", "O", "O", "O", "O", "O", "O", "O", "O", "O", "O", "O", "Sn", "Sn", "Sn", "Sn", "Sn", "Sn", "Sn", "Sn", "Sn", "Sn", "Sn", "Sn", "Sn", "Sr", "Sr", "Sr", "Sr", "Sr", "Sr", "Sr", "Sr", "Sr", "Sr", "Sr", "Sr", "Sr"], "cell": [[5.723, 0.0, 0.0], [0.0, 5.723, 0.0], [0.000446, 0.0, 48.149293]], "positions": [[1.40585, 1.410811, 47.939084], [1.428166, 1.427824, 7.948138], [1.396049, 1.420932, 15.887847], [4.295196, 1.428014, 7.948815], [4.266074, 1.444906, 15.90468], [1.405497, 4.336186, 47.933857], [1.428128, 4.294986, 7.948129], [1.398718, 4.309717, 15.887521], [4.295158, 4.295176, 7.948807], [4.260652, 4.284275, 15.907359], [0.086213, 5.727866, 1.974116], [0.000826, 5.722919, 9.936838], [0.011231, 5.712329, 17.881191], [2.820421, 2.868746, 2.029238], [2.861079, 2.861419, 9.934343], [2.808888, 2.845702, 17.879342], [1.458396, 1.446486, 4.009047], [1.433777, 1.433486, 11.923051], [1.445595, 1.385018, 19.940289], [4.327374, 1.419629, 3.961077], [4.289747, 1.433676, 11.922374], [4.284751, 1.403702, 19.80996], [1.458254, 4.287054, 4.010266], [1.433739, 4.289324, 11.923043], [1.474612, 4.30024, 19.946302], [4.32665, 4.314708, 3.961748], [4.289709, 4.289514, 11.922365], [4.271494, 4.286861, 19.819805], [5.725361, 0.003129, 5.964631], [5.72266, 8.1e-05, 13.908579], [2.894528, 2.864062, 5.970605], [2.862407, 2.861581, 13.911074], [3.004087, 2.793919, 21.796859], [-0.027748, 0.019301, 0.010671], [0.000162, 0.0, 7.948472], [0.12972, 0.006714, 15.893789], [2.861662, 2.8615, 7.948472], [2.992063, 2.866459, 15.894851], [-0.127004, 0.005553, 3.988287], [0.000243, 0.0, 11.922708], [-0.010068, 0.128789, 19.871551], [2.72369, 2.867168, 3.968058], [2.861743, 2.8615, 11.922708], [2.879118, 2.989082, 19.869659], [2.826509, 0.010227, 1.992088], [2.861806, 3e-06, 9.935633], [2.888033, 0.034049, 17.860617], [5.687921, 2.873717, 1.992914], [0.0001, 2.861503, 9.935548], [0.041553, 2.902063, 17.877441], [2.828793, 5.725568, 5.975668], [2.861681, 5.722997, 13.909784], [-0.033806, 2.864193, 5.974369], [0.000387, 2.861497, 13.909869], [0.013206, 2.924331, 21.894337], [1.329305, 1.531415, 23.704739], [1.244348, 1.615774, 31.68438], [1.241948, 1.61815, 39.78391], [4.136625, 1.24487, 24.050993], [4.105848, 1.245726, 32.256058], [4.103511, 1.241597, 40.348292], [4.337596, 1.420928, 0.01369], [1.66398, 4.492446, 23.664849], [1.618042, 4.477274, 31.68438], [1.621684, 4.47918, 39.783018], [4.446513, 4.139928, 24.116935], [4.479542, 4.107226, 32.256058], [4.483239, 4.102983, 40.348079], [4.319915, 4.342673, 0.008293], [0.343907, 0.049497, 25.910346], [0.384605, 0.076092, 33.992603], [0.36453, 0.068025, 42.080586], [2.518669, 2.926052, 25.906468], [2.477785, 2.937592, 33.992603], [2.502297, 2.93198, 42.083739], [1.239914, 1.620884, 28.193671], [1.244348, 1.615774, 36.300827], [1.20477, 1.647334, 44.347951], [4.099631, 1.234749, 27.643336], [4.105848, 1.245726, 35.729148], [4.078798, 1.205622, 43.887286], [1.62818, 4.48258, 28.203009], [1.618042, 4.477274, 36.300827], [1.656866, 4.509524, 44.353849], [4.49863, 4.087672, 27.654093], [4.479542, 4.107226, 35.729148], [4.510485, 4.071383, 43.892549], [5.540256, 5.702725, 21.797363], [5.342569, 5.64866, 29.950431], [5.339286, 5.646908, 38.037372], [5.489834, 5.702418, 46.144381], [3.243914, 2.781189, 29.950616], [3.246105, 2.785408, 38.037372], [3.141909, 2.81885, 46.126727], [0.031669, -0.024926, 23.885114], [0.000446, 0.0, 31.970219], [-0.001969, -0.001236, 40.05694], [2.857827, 2.853851, 23.882905], [2.861945, 2.8615, 31.970219], [2.865687, 2.860327, 40.057755], [2.861457, 2.880674, 0.005365], [-0.002712, -0.003196, 27.928161], [0.000446, 0.0, 36.014988], [0.015822, -0.011369, 44.101866], [2.869779, 2.862713, 27.926789], [2.861945, 2.8615, 36.014988], [2.849065, 2.849565, 44.106355], [2.883557, 5.596714, 25.872132], [2.89312, 5.571609, 33.992603], [2.889669, 5.569147, 42.089956], [5.706338, 2.717231, 25.881146], [5.692271, 2.710109, 33.992603], [5.697888, 2.708209, 42.091108], [2.865554, 0.119337, 21.91999], [2.83086, 0.152212, 29.94161], [2.830771, 0.151391, 38.037372], [2.871352, 0.070495, 46.161246], [0.033308, 3.011331, 29.939076], [0.031621, 3.012891, 38.037372], [-0.009902, 2.927146, 46.162814]]}}, "run_times": ["r²SCAN relaxation of a strained layer in the DFT code, 4 runs (20 atoms): 23 to 39 s each on 16 vCPUs (AMD EPYC).", "r²SCAN bands and permittivity of a strained layer in the DFT code, 2 runs (20 atoms): 63 to 68 s each on 16 vCPUs (AMD EPYC).", "r²SCAN, HSE06, dielectric-dependent hybrid and spin–orbit levels of a strained layer in the DFT code, 2 runs (20 atoms): 159 to 184 s each on 16 vCPUs (Intel Xeon).", "r²SCAN relaxation of the superlattice (120 atoms): 397 s on 16 vCPUs (Intel Xeon)."]}